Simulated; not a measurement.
{"material": "amorphous Hf₈₆Y₁₄ oxide", "family": "amorphous high-κ oxides", "design": {"base": "Hf", "second": "Y", "second_percent": 14, "third": null, "third_percent": 0, "fourth": null, "fourth_percent": 0, "nitrogen": 0}, "nominal_atomic_percent": {"Hf": 29.35, "O": 65.87, "Y": 4.78}, "method": "The learned potential PET-MAD-S 1.6 cooled 6 melts of about 99 atoms (starting temperature 4200 to 4500 K) at 93 to 290 K/ps, with its pressure corrected to DFT's, to 45% of their starting temperature, and then to 300 K in a few ps. r²SCAN+rVV10 then relaxed each glass's atoms and volume at 0 K. Springs kept the hot anions from pairing. So fast a quench leaves more disorder than a real glass has, and the composition may really crystallise or unmix. VASP then calculated the cells in r²SCAN+rVV10 at one k-point, without spin. A cell counts as relaxed if no force is over 0.15 eV/Å. A learned potential proposes how the ions follow a strain or a field, and directions in which it slides are pinned. That can leave one cell's modulus a fifth too high. The moduli are Voigt's averages, an upper bound. Neighbours are counted within 1.32 times the cation's usual distance to its three nearest anions, and their means are over the cations. The mean bond length averages each kind of bond's median. The formation energy is from the elements' crystals and molecules, whose runs had their own cutoff and k-meshes, with no correction. The electrons' responses are plain r²SCAN's. The spectrum is of independent electrons on a finer mesh, with the empty bands raised by HSE06's shift. Tauc's line is fitted where α is 30,000 to 200,000 per cm, and no gap is given where it ends well below the cells' lowest transitions. The index is at 633 nm, from ε∞ in a finite field, with that spectrum's dispersion.", "check_against_measurements": {"summary": "Against measurements on dense films and bulk glasses of oxides and oxynitrides, this method's mean error, and its root-mean-square error in a change, were: density 1% low and 5% (45 cases); Young's modulus 18% low and 21% (29 cases); index 1% high and 3% (34 cases); dielectric constant κ 3% low and 37% (76 cases); Tauc gap 13% low and 23% (31 cases, and 1 with no value). Over amorphous materials of all sorts, they were 1% high and 2% for 50 bond lengths, and 1% high and 13% for 53 coordination numbers. No formation energy or thermal conductivity was compared.", "properties": {"density": {"bar": "met", "least_change_taken_as_resolved": "12%"}, "Young's modulus": {"bar": "missed, with an error in a change of 21% (23% among films), against a bar of 11% and 64% for predicting no change", "least_change_taken_as_resolved": "26%"}, "refractive index": {"bar": "missed, with an error in a change of 4.1% among films, against a bar of 3.5% and 19% for predicting no change", "least_change_taken_as_resolved": "7%"}, "dielectric constant κ": {"bar": "missed, with an error in a change of 37% (45% among films), against a bar of 15% and 90% for predicting no change", "least_change_taken_as_resolved": "57%"}, "Tauc gap": {"bar": "missed, with an error in a change of 23%, against a bar of 9% and 39% for predicting no change", "least_change_taken_as_resolved": "26%"}, "mean bond length": {"bar": "missed, with an error in a change of 2.7% among films, against a bar of 2% and 22% for predicting no change", "least_change_taken_as_resolved": "4%"}, "mean coordination number": {"bar": "missed, with an error in a change of 13% (15% among films), against a bar of 10% and 69% for predicting no change", "least_change_taken_as_resolved": "17%"}}}, "density_g_per_cm3": {"mean": 9.034, "standard_error": 0.118, "cells": 6}, "youngs_modulus_gpa": {"mean": 147.3, "standard_error": 2.443, "cells": 5}, "refractive_index": {"mean": 2.1, "standard_error": 0.015, "cells": 4}, "static_dielectric_constant": {"mean": 20.511, "standard_error": 1.325, "cells": 4}, "tauc_gap_ev": {"mean": 5.369, "standard_error": 0.014, "cells": 4}, "mean_coordination": {"mean": 6.448, "standard_error": 0.08, "cells": 6}, "mean_bond_length_angstrom": {"mean": 2.135, "standard_error": 0.007, "cells": 6}, "formation_energy_ev_per_atom": {"mean": -3.758, "standard_error": 0.004, "cells": 6}, "reuss_lower_bound_on_youngs_modulus_gpa": 133.81, "neighbours": {"Hf": {"O": {"number": 6.371, "median_distance_angstrom": 2.103}}, "O": {"Hf": {"number": 2.844, "median_distance_angstrom": 2.103}, "Y": {"number": 0.495, "median_distance_angstrom": 2.32}}, "Y": {"O": {"number": 6.929, "median_distance_angstrom": 2.32}}}, "spectrum": {"note": "Near and below the gap it includes the defect states that so fast a quench leaves.", "photon_energy_ev": [4.4, 4.9, 5.4, 5.9, 6.4, 6.9, 7.4, 7.9, 8.4], "epsilon_2": [0.0, 0.0, 0.041, 0.36, 1.253, 2.557, 3.995, 5.003, 5.52]}, "notes_on_the_results": {"remarks": ["1 of the 6 melts showed Bragg peaks at first, and ended amorphous only when cooled again, faster.", "Cell 6 gave no elastic constants. They came out unstable, which this method's noise can cause.", "HSE06's highest filled and lowest empty levels at Γ, which may be a defect's, lie 5.22, 4.98, 5.28, 5.45 eV apart in the cells. It puts the six levels on each side of the gap 1.10 eV further apart, on average, than r²SCAN does.", "Tauc's line is fitted to the cells' mean r²SCAN spectrum of independent electrons, raised by that much, where α is 30,000 to 200,000 cm⁻¹. α first reaches 10,000 cm⁻¹ at 5.55 eV and 100,000 cm⁻¹ at 6.25 eV.", "The cells' own indices are 2.120, 2.078, 2.129, 2.072, and those cells' mean density is 9.111 g/cm³."]}, "run_times": ["melt and quench on the learned potential PET-MAD-S 1.6 (with VASP's single points, to correct its pressure), 2 runs (97 to 102 atoms): 10,647 to 11,599 s each on 4 vCPUs (AMD EPYC).", "r²SCAN+rVV10 relaxation in VASP, 6 runs (97 to 102 atoms): 313 to 555 s each on 16 vCPUs (AMD EPYC, Intel Xeon).", "r²SCAN response to a field in VASP, 4 runs (97 to 102 atoms): 929 to 1,906 s each on 16 vCPUs (AMD EPYC, Intel Xeon).", "r²SCAN+rVV10 force constants in VASP, 4 runs (97 to 102 atoms): 666 to 881 s each on 16 vCPUs (AMD EPYC).", "r²SCAN+rVV10 elastic constants in VASP, 5 runs (97 to 102 atoms): 774 to 1,457 s each on 16 vCPUs (AMD EPYC, Intel Xeon).", "HSE06 levels in VASP, 4 runs (97 to 102 atoms): 176 to 329 s each on 16 vCPUs (AMD EPYC, Intel Xeon).", "r²SCAN optical spectrum in VASP, 4 runs (97 to 102 atoms): 344 to 603 s each on 16 vCPUs (AMD EPYC, Intel Xeon).", "melt and quench on the learned potential PET-MAD-S 1.6, 4 runs (97 to 102 atoms): 3,846 to 8,044 s each on 4 vCPUs (AMD EPYC, Intel Xeon).", "r²SCAN+rVV10 elastic constants in VASP, with no result: 937 s on 16 vCPUs (AMD EPYC)."]}